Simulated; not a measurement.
{"formula": "CuFeCrO4", "space_group": "P4_122", "property": "refractive index and optical absorption", "method": {"name": "r²SCAN+U by independent particles, moved to HSE06's gap, without excitons, local fields, phonons or spin–orbit coupling", "program": "dft", "known_error": "We have no test on magnets, and in our tests on 54 other crystals with direct gaps over 1.2 eV, it missed the refractive index measured below the gap by 3% on average."}, "notes": ["HSE06 can hold up moments and open a false gap in a compound that is really a metal, as many with one d electron or a mixed valence are.", "The onsets share the error of HSE06's gap. In our tests on 44 magnetic insulators of 3d metals, HSE06 missed the measured gap, mostly an edge of absorption, by 0.7 eV on average, and was usually too wide.", "Coordinates of k are in the reciprocal axes of the conventional cell.", "The remaining notes are on the crystal's structure and ground state.", "r²SCAN binds monovalent Cu in oxides too weakly against divalent Cu and the metal, by about 0.1 eV for each Cu atom in our test against measurement. So it makes Cu₂O unstable against CuO and Cu, though the real one is stable.", "r²SCAN+U can choose the wrong magnetic order, or give one to a crystal that really has none."], "caution": "Some of these results are doubtful; see the notes after them.", "values": {"refractive_index_at_long_wavelengths": 2.48, "electronic_permittivity": 6.17, "refractive_index_at_589_nm": 3.06, "refractive_index_at_589_nm_by_polarisation": {"across c": 3.01, "along c": 3.16}, "birefringence_at_long_wavelengths": 0.089, "birefringence_at_589_nm": 0.151, "abbe_number": null, "onset_of_direct_absorption_at_1_per_μm_eV": 2.28, "onset_above_band_gap_eV": 0.03, "onset_of_direct_absorption_at_10_per_μm_eV": 2.32, "direct_absorption_at_589_nm_per_μm": 0, "efficiency_of_an_ideal_solar_cell_0.5_μm_thick_by_direct_absorption_percent": 17.0}, "structure": {"cell": {"a": 6.07, "c": 7.886}, "sites": [["Cu", "4c", 0.2553, 0.2553, 0.375], ["Fe", "4a", 0, 0.2488, 0], ["Cr", "4b", 0.5, 0.2526, 0], ["O", "8d", 0.0331, 0.2548, 0.7467], ["O", "8d", 0.2546, 0.4679, -0.0001]], "relaxed_in": "r²SCAN+U (U = 2.5 eV on Fe and 1 eV on Cr)", "starting_structure": "a calculated one from the Open Quantum Materials Database"}, "ground_state": {"method": "r²SCAN+U", "program": "dft", "energy_above_hull_meV_per_atom": 59, "magnetic_order": "ferrimagnetic"}, "notes_on_the_results": {"notes": ["Every transition is moved up by 1.95 eV, which makes the least direct gap 2.25 eV, as in HSE06. That is also its band gap.", "The transition across r²SCAN+U's least direct gap, at a point near k = (0, 0, 0.08), is forbidden or nearly so: its Kane energy 2|p|²/m is under 0.01 eV. No transition at that point up to 3.0 eV higher has a mean Kane energy of 1 eV. But absorption is strong just above that gap, so the transition across the least direct gap doesn't describe the edge.", "The polarisations' onsets lie close together: their spread, from where one reaches 1 per μm to where all do, is 0.03 eV.", "Up to 9 eV, the mean ε₂, smoothed by 0.1 eV, has peaks of 8.3 at 2.5 eV, 4.8 at 6.0 eV and 5.1 at 8.6 eV.", "The mean index doesn't rise from 656 nm to 486, where it is 2.83 and 2.53, so it has no Abbe number.", "Sunlight (AM1.5G) offers 9.8 mA/cm² above the band gap of 2.25 eV, of which a film 500 nm thick on a mirror, with no reflection at its front, absorbs 9.5. With only the radiative loss of a perfect absorber with that gap, a film's efficiency would be 17.0%. That is as uncertain as the absorption near the edge.", "The shift exceeds the gap that it corrects, so the strength of the absorption near the edge is uncertain. Where that absorption is strong, the index is uncertain too, even at long wavelengths. In a magnet one shift for all transitions is crude, and those within an ion's own shell, which colour many such crystals, are missing.", "The remaining notes are on the crystal's structure and ground state.", "The crystal has moments on Cu, which has no U, and in our tests on such compounds so narrow a gap in r²SCAN+U was typically a seventh of HSE06's."]}, "run_times": {"this_property": ["HSE06 single point with band energies (28 atoms, 32 k-points, bands at 3 k-points, spin-polarised): 1.7 min on 16 vCPUs (AMD EPYC).", "r²SCAN+U single point with independent-particle optics (28 atoms, 144 k-points, 36-point k-mesh for the optics, 270 bands, k·p interpolation between the k-points, spin-polarised): 88 s on 16 vCPUs (AMD EPYC).", "r²SCAN+U single point with independent-particle optics (28 atoms, 144 k-points, 1 k-point for the optics, 72 empty bands, spin-polarised): 1.9 min on 16 vCPUs (AMD EPYC).", "Together these used 81 vCPU-minutes."]}}